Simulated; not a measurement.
{"material": "amorphous SiO₂/largely crystalline HfO₂ with an oxide layer of 50% Ca and 50% Po", "family": "dipole layers between amorphous silica and largely crystalline hafnia", "design": {"dopant": "Ca", "codopant": "Po", "share": 50}, "added_cations_1e14_per_cm2": {"Ca": 3.63, "Po": 3.63}, "method": "Learned potentials made this structure. NEP89 quenched the two films, and PET-MAD relaxed them, and then, with every mass set to 25 u, melted the middle of the stack at 5000 K, held it at 3200 K for 4.5 ps, cooled it to 1400 K in 9 ps and then to 100 K, and relaxed it. r²SCAN at 500 eV (PAW, Γ point, dipole correction) then relaxed it for up to 12 steps, towards 0.12 eV/Å. Atoms tagged 0 stayed where the potentials put them, and those tagged 2 moved as one body. The undoped stacks' and crystalline oxides' values were calculated beforehand in the DFT code, with the same PAW files. A threshold shift is the vacuum step of a blank, which is the same stack with a layer of HfO₂, less this stack's.", "check_against_measurements": "This method missed its check: for six elements, differences between mean shifts were 0.32 V off, where 0.25 was allowed and predicting no change gives 0.44. That supports a large change's direction, and not its size. The other quantities are unchecked. No measured shift was compared for Ca. No measured shift was compared for Po.", "limits": "There is no silicon channel, gate metal or fixed charge, and the layer was put at the interface by hand. The potentials have no explicit long-range electrostatics. PET-MAD's energies favour large dipoles more than r²SCAN's do, so it probably exaggerates differences between layers. The slab's free faces can set its gap. The melt's height is fixed by an assumed volume for each oxide, which the added thickness mostly repeats.", "note": "This is one small glass. Its step scatters from glass to glass by 0.6 to 1.2 V, depending on the layer, so only the mean of many is a prediction. A state's shares are as the DFT code divides it among the atoms, and another division would give other shares.", "zero_of_the_shifts": "The blank only adds HfO₂ to HfO₂, which should shift nothing, yet its vacuum step lies 0.26 ± 0.05 V from that of the stack with no layer, for an unknown cause. So the zero of these shifts is unsure by about that much, and those from the blank were mostly more negative than the measured ones.", "threshold_shift_of_all_cells_V": {"mean": -0.968, "standard_error": 0.074, "cells": 127, "mean_from_the_stack_with_no_layer": -0.707}, "r2SCAN": {"vacuum_step_hafnia_less_silica_eV": 0.415, "slab_gap_eV": 2.685, "highest_filled_state_shares": {"O": 0.95, "Si": 0.0, "Hf": 0.04, "Ca": 0.0, "Po": 0.0}, "lowest_empty_state_shares": {"O": 0.46, "Si": 0.02, "Hf": 0.0, "Ca": 0.01, "Po": 0.51}, "threshold_shift_V": -2.042, "largest_force_left_eV_per_angstrom": 0.356, "dopants": {"Ca": {"effective_coordination_number": 6.04, "oxygen_bond_angstrom": 2.408, "share_of_its_oxygens_on_Si": 0.43, "share_of_its_oxygens_on_Hf": 0.7}, "Po": {"effective_coordination_number": 3.5, "oxygen_bond_angstrom": 2.058, "share_of_its_oxygens_on_Si": 0.43, "share_of_its_oxygens_on_Hf": 0.43}}, "Si_O_Si_bridges": 42, "oxygens_on_one_Si": 12, "O_O_bonds": 0}, "structure_from_the_learned_potentials": {"cell_angstrom": [10.5, 10.5, 29.0], "elements": "O O O Si O Si Si Si O O O O O O Si O Si Si O O O O O O Si O Si O O Si Si Si O Si O O O Si Si O O O O O O O O Si O O O Si O Si O O O O O O Si O Si O Si O Si O Si O Si O O O O O O O Hf O O O O O O Hf Hf Hf O Hf O Hf O O Hf O O O O O O O O O O Hf O O Hf O O O O Hf O Hf Hf O O O O Hf O Hf O O Hf O O O Hf Hf O O Hf Hf Hf Hf O Hf Hf O O Hf Ca O Po O Po O O O O Po O Ca O O Ca Ca O Po O O", "tags": "10100011111111100111100011000101010111110011101110101110000000100111000011211211212212221111122212121121122211221111222221211221111121222221222111111111111111111111", "positions_angstrom": [[3.238, 9.065, 11.812], [4.009, 0.845, 5.728], [1.331, 2.666, 17.933], [4.506, 9.771, 5.842], [3.148, 3.468, 6.195], [2.521, 4.906, 6.791], [3.498, 4.941, 9.744], [9.217, 2.953, 9.263], [3.505, 7.689, 14.132], [10.174, 6.119, 10.871], [8.168, 3.224, 10.485], [5.484, 7.784, 11.441], [2.292, 5.666, 10.554], [9.098, 2.182, 12.772], [6.222, 1.186, 11.599], [4.399, 2.02, 8.088], [7.486, 9.611, 6.034], [4.078, 1.988, 9.667], [10.107, 10.335, 12.177], [1.429, 7.286, 12.443], [7.683, 0.531, 11.339], [7.993, 0.663, 5.893], [10.472, 0.589, 6.277], [8.596, 8.468, 5.62], [4.785, 9.262, 11.302], [7.462, 6.352, 10.408], [9.773, 7.464, 6.176], [3.448, 8.718, 5.131], [9.188, 4.302, 8.305], [2.482, 8.38, 13.152], [3.411, 1.947, 6.79], [8.809, 7.019, 11.002], [0.634, 7.739, 5.286], [2.433, 2.69, 16.703], [2.069, 1.305, 7.448], [3.666, 9.461, 18.131], [8.555, 7.219, 12.618], [8.734, 0.544, 12.625], [7.986, 3.187, 12.115], [5.53, 1.86, 10.33], [2.666, 6.396, 6.083], [0.243, 10.16, 8.673], [8.053, 4.658, 12.724], [3.061, 0.828, 10.117], [3.542, 3.875, 16.776], [9.349, 5.873, 6.103], [5.392, 9.705, 9.82], [1.182, 6.763, 10.937], [9.141, 8.377, 10.128], [8.902, 1.745, 8.171], [3.377, 3.386, 10.12], [9.834, 4.478, 6.816], [4.937, 5.453, 10.277], [7.921, 6.006, 13.626], [0.164, 2.61, 9.974], [1.863, 9.152, 6.972], [10.144, 7.732, 7.752], [6.03, 9.548, 5.261], [9.42, 3.087, 6.011], [0.948, 4.583, 6.965], [9.185, 1.55, 6.571], [3.348, 5.159, 8.149], [5.895, 6.746, 10.243], [7.209, 9.273, 7.597], [2.166, 7.961, 5.857], [8.096, 10.32, 13.9], [10.396, 8.579, 9.098], [6.463, 6.374, 14.176], [1.078, 0.036, 7.333], [4.611, 9.432, 7.44], [5.838, 8.989, 8.395], [5.655, 7.423, 8.783], [5.788, 0.423, 16.153], [7.832, 8.391, 15.786], [1.865, 4.342, 23.816], [6.271, 6.224, 18.304], [8.657, 7.774, 19.953], [4.304, 0.833, 23.866], [10.009, 0.793, 18.392], [8.834, 2.376, 18.052], [1.9, 2.596, 21.86], [6.008, 0.838, 20.124], [1.864, 0.842, 23.813], [7.117, 7.837, 23.817], [0.758, 0.926, 20.125], [5.742, 4.336, 22.343], [0.493, 4.339, 22.341], [8.41, 6.085, 23.441], [0.87, 4.3, 20.228], [7.428, 2.552, 19.622], [0.264, 0.525, 16.362], [2.226, 6.042, 19.68], [6.001, 4.36, 20.125], [4.307, 4.335, 23.867], [5.741, 0.834, 22.344], [9.554, 0.838, 23.869], [5.311, 10.498, 12.259], [1.902, 9.587, 21.859], [8.742, 6.315, 17.813], [9.557, 4.337, 23.866], [1.045, 9.544, 18.312], [0.912, 6.183, 18.247], [9.873, 2.59, 22.051], [3.345, 0.978, 19.63], [3.728, 6.209, 18.14], [8.408, 9.585, 23.442], [9.878, 9.59, 22.053], [4.625, 2.585, 22.053], [7.56, 9.568, 19.785], [5.808, 2.551, 18.112], [7.152, 6.088, 21.858], [9.876, 6.088, 22.047], [0.815, 7.878, 20.201], [4.968, 4.535, 18.276], [6.065, 7.834, 20.266], [7.268, 6.421, 16.372], [8.407, 2.587, 23.444], [4.626, 9.584, 22.051], [7.153, 9.582, 21.86], [7.116, 4.339, 23.814], [1.866, 7.836, 23.81], [4.931, 0.632, 18.268], [1.902, 6.084, 21.854], [10.164, 7.818, 18.408], [3.789, 3.948, 13.939], [4.627, 6.085, 22.05], [0.49, 0.841, 22.343], [6.029, 4.738, 16.34], [6.195, 9.517, 18.331], [8.51, 4.312, 19.817], [2.34, 9.577, 19.801], [2.12, 2.635, 19.849], [9.558, 7.835, 23.863], [8.552, 0.85, 20.014], [0.493, 7.836, 22.338], [5.745, 7.834, 22.344], [3.157, 6.084, 23.439], [3.156, 2.586, 23.442], [4.306, 7.834, 23.867], [7.579, 6.06, 19.819], [3.158, 9.584, 23.441], [7.15, 2.585, 21.861], [7.113, 0.836, 23.814], [4.872, 7.859, 18.577], [4.374, 5.958, 15.144], [8.806, 5.949, 14.967], [1.096, 0.976, 10.969], [0.278, 8.167, 16.307], [6.169, 9.258, 15.059], [1.462, 2.945, 15.376], [5.441, 7.706, 16.394], [1.205, 7.993, 9.862], [3.366, 4.174, 19.592], [1.696, 9.635, 16.204], [3.365, 1.366, 16.701], [9.666, 8.616, 14.36], [1.944, 1.96, 12.564], [8.983, 9.591, 18.246], [5.318, 2.666, 15.61], [10.058, 4.343, 18.18], [3.357, 7.823, 20.039], [1.882, 3.727, 13.558], [1.474, 9.377, 13.966], [6.546, 2.49, 12.566]]}, "structure_after_r2SCAN": {"cell_angstrom": [10.5, 10.5, 29.0], "elements": "O O O Si O Si Si Si O O O O O O Si O Si Si O O O O O O Si O Si O O Si Si Si O Si O O O Si Si O O O O O O O O Si O O O Si O Si O O O O O O Si O Si O Si O Si O Si O Si O O O O O O O Hf O O O O O O Hf Hf Hf O Hf O Hf O O Hf O O O O O O O O O O Hf O O Hf O O O O Hf O Hf Hf O O O O Hf O Hf O O Hf O O O Hf Hf O O Hf Hf Hf Hf O Hf Hf O O Hf Ca O Po O Po O O O O Po O Ca O O Ca Ca O Po O O", "tags": "10100011111111100111100011000101010111110011101110101110000000100111000011211211212212221111122212121121122211221111222221211221111121222221222111111111111111111111", "positions_angstrom": [[3.554, 8.782, 11.677], [4.009, 0.845, 5.728], [2.192, 2.677, 17.789], [4.506, 9.771, 5.842], [3.148, 3.468, 6.195], [2.521, 4.906, 6.791], [3.618, 4.93, 9.724], [9.287, 2.956, 9.22], [3.556, 7.185, 13.905], [10.337, 6.022, 10.614], [8.25, 3.163, 10.451], [5.9, 7.726, 11.391], [2.485, 5.686, 10.6], [9.431, 2.026, 12.509], [6.435, 1.076, 11.561], [4.399, 2.02, 8.088], [7.486, 9.611, 6.034], [4.176, 1.954, 9.686], [10.46, 10.285, 11.715], [1.419, 7.344, 12.31], [7.872, 0.412, 11.181], [7.993, 0.663, 5.893], [10.472, 0.589, 6.277], [8.596, 8.468, 5.62], [5.073, 9.134, 11.295], [7.639, 6.208, 10.188], [9.773, 7.464, 6.176], [3.448, 8.718, 5.131], [9.188, 4.302, 8.305], [2.724, 8.192, 12.991], [3.411, 1.947, 6.79], [8.966, 6.904, 10.802], [0.634, 7.739, 5.286], [3.192, 2.821, 16.484], [2.069, 1.305, 7.448], [4.622, 9.597, 17.932], [8.819, 7.103, 12.398], [9.083, 0.382, 12.312], [8.24, 3.069, 12.076], [5.619, 1.799, 10.384], [2.666, 6.396, 6.083], [0.243, 10.16, 8.673], [8.332, 4.51, 12.739], [3.115, 0.837, 10.166], [4.363, 3.938, 16.692], [9.349, 5.873, 6.103], [5.506, 9.712, 9.814], [1.292, 6.752, 10.806], [9.229, 8.34, 10.077], [8.902, 1.745, 8.171], [3.502, 3.377, 10.123], [9.834, 4.478, 6.816], [5.085, 5.407, 10.212], [8.346, 5.958, 13.503], [0.286, 2.721, 9.801], [1.863, 9.152, 6.972], [10.144, 7.732, 7.752], [6.03, 9.548, 5.261], [9.42, 3.087, 6.011], [0.948, 4.583, 6.965], [9.185, 1.55, 6.571], [3.348, 5.159, 8.149], [6.084, 6.669, 10.161], [7.209, 9.273, 7.597], [2.166, 7.961, 5.857], [8.659, 10.127, 13.64], [10.48, 8.597, 9.074], [6.983, 6.454, 14.151], [1.078, 0.036, 7.333], [4.611, 9.432, 7.44], [5.838, 8.989, 8.395], [5.655, 7.423, 8.783], [6.626, 0.531, 15.985], [8.553, 8.456, 15.664], [2.907, 4.453, 23.603], [7.169, 6.309, 18.147], [9.653, 7.864, 19.728], [5.346, 0.944, 23.653], [10.954, 0.934, 18.216], [9.753, 2.495, 17.831], [2.942, 2.706, 21.647], [7.03, 0.92, 19.894], [2.906, 0.953, 23.6], [8.158, 7.947, 23.604], [1.775, 0.992, 19.926], [6.783, 4.447, 22.13], [1.535, 4.45, 22.128], [9.452, 6.196, 23.228], [1.853, 4.43, 19.989], [8.423, 2.674, 19.423], [1.058, 0.712, 16.117], [3.153, 6.166, 19.463], [7.013, 4.432, 19.916], [5.348, 4.446, 23.654], [6.783, 0.945, 22.131], [10.596, 0.949, 23.656], [5.566, 10.372, 12.262], [2.944, 9.698, 21.646], [9.631, 6.416, 17.561], [10.599, 4.448, 23.654], [1.984, 9.677, 18.036], [1.854, 6.304, 17.994], [10.915, 2.701, 21.838], [4.33, 1.134, 19.366], [4.648, 6.295, 17.938], [9.45, 9.696, 23.229], [10.92, 9.701, 21.84], [5.667, 2.696, 21.84], [8.548, 9.666, 19.576], [6.712, 2.638, 17.898], [8.193, 6.198, 21.645], [10.918, 6.198, 21.834], [1.806, 8.004, 19.944], [5.898, 4.587, 18.146], [7.08, 7.947, 20.057], [8.025, 6.48, 16.241], [9.449, 2.698, 23.231], [5.668, 9.695, 21.838], [8.194, 9.692, 21.647], [8.158, 4.45, 23.601], [2.908, 7.946, 23.597], [5.943, 0.714, 18.114], [2.944, 6.194, 21.642], [11.09, 7.922, 18.176], [4.477, 4.071, 13.836], [5.668, 6.196, 21.838], [1.532, 0.951, 22.13], [6.825, 4.799, 16.195], [7.17, 9.582, 18.117], [9.508, 4.428, 19.59], [3.275, 9.715, 19.56], [3.094, 2.753, 19.65], [10.6, 7.946, 23.65], [9.556, 0.976, 19.812], [1.535, 7.947, 22.126], [6.786, 7.945, 22.131], [4.199, 6.195, 23.226], [4.198, 2.697, 23.229], [5.348, 7.945, 23.654], [8.561, 6.165, 19.61], [4.2, 9.694, 23.228], [8.192, 2.696, 21.648], [8.155, 0.946, 23.601], [5.79, 7.966, 18.431], [4.934, 6.029, 15.304], [9.429, 5.984, 14.694], [1.312, 1.403, 11.129], [1.055, 8.286, 16.08], [6.895, 9.316, 14.989], [2.095, 3.459, 15.375], [6.153, 7.797, 16.273], [1.332, 7.958, 9.72], [4.34, 4.29, 19.456], [2.416, 9.804, 15.923], [4.031, 1.48, 16.171], [10.298, 8.422, 14.193], [2.18, 2.472, 12.643], [9.942, 9.715, 18.046], [6.005, 2.741, 15.402], [11.008, 4.455, 17.917], [4.313, 7.948, 19.844], [2.558, 4.23, 13.584], [1.982, 9.427, 13.737], [6.853, 2.307, 12.586]]}, "run_times": ["melt and quench of 2 cells with the learned potential PET-MAD, 64 runs (164 atoms): 1,978 to 8,835 s each on 4 vCPUs (AMD EPYC, Intel Xeon).", "r²SCAN relaxation, 127 runs (164 atoms): 495 to 2,556 s each on 16 vCPUs (AMD EPYC, Intel Xeon).", "HSE06 single point, 4 runs (164 atoms): 1,406 to 2,789 s each on 16 vCPUs (Intel Xeon)."]}